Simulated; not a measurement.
{"formula": "Cd5TeS4", "space_group": "I-4m2", "property": "point defect", "of": {"defect": "S on Te's site"}, "method": {"name": "HSE06 supercell at one k-point, with the atoms held where r²SCAN+rVV10 left them after a search in PBEsol, and corrected for its size", "program": "VASP 6.6.1, with our DFT code for the band gap and the permittivities, and pydefect 0.10.1 for the correction"}, "notes": ["Charges from +2 to −2 were calculated, in a supercell of 50 atoms whose images lie 9.5 Å apart. There, at one mean-value k-point, away from Γ, VASP relaxed 16 defect structures with PBEsol, and then, with r²SCAN+rVV10, the best at each charge that the defect held. A relaxation stops, often at its first step in the second functional, once it is predicted to gain under 4 meV more in the first or 8 meV in the second, and that gain is counted. One that runs out of steps may have up to 50 meV left. The size correction (after Kumagai and Oba) uses a static permittivity of 9.4 to 9.6 by axis.", "An electron that might trap itself beside it wasn't sought. Only the nearest neighbours are listed, so longer bonds may be left out.", "The remaining notes are on the crystal's structure and ground state.", "Without spin–orbit coupling, a narrow gap in r²SCAN+rVV10 of a compound of Sb, Te, Hg or Tl can be too wide as well as too narrow.", "With spin–orbit coupling a gap in r²SCAN+rVV10 is usually too narrow, so it needn't be nearer the real one than the gap without."], "caution": "The crystal's structure or ground state is in some doubt; see the notes after the results.", "values": {"host_band_gap_eV": 1.38, "stable_charges": [0], "transition_levels": []}, "structure": {"cell": {"a": 4.256, "c": 29.538}, "sites": [["Cd", "2a", 0, 0, 0], ["Cd", "4e", 0, 0, 0.1896], ["Cd", "4e", 0, 0, 0.4056], ["Te", "2c", 0, 0.5, 0.25], ["S", "4f", 0, 0.5, 0.0472], ["S", "4f", 0, 0.5, 0.6418]], "relaxed_in": "r²SCAN+rVV10", "starting_structure": "a calculated one from the Materials Project"}, "ground_state": {"method": "r²SCAN+rVV10", "program": "our DFT code", "energy_above_hull_meV_per_atom": 23, "magnetic_order": "none"}, "notes_on_the_results": {"notes": ["VASP then ran HSE06 on two of the defect's structures and on the perfect cell, with the atoms held. Those are the states that were stable in r²SCAN or might become so, and the hybrid hasn't tested any other charge. The valence-band top is the perfect cell's highest level, moved by r²SCAN's step from its k-point to the true top, and the gap of 1.4 eV is HSE06's by our DFT code. These values leave out spin–orbit coupling, which narrows the ground state's gap by 0.15 eV.", "The defect is neutral at every Fermi level, with no level found in the gap. No positive state was found to be stable in the gap (though the crossing (+1/0) lies only 0.38 eV inside the valence band). No negative state was found to be stable in the gap.", "Counting from the valence-band top, the study from r²SCAN+rVV10's energies, in the same gap, has no level in the gap.", "At a charge of 0, it has 4 Cd at 2.56 Å, where Te had 4 Cd at 2.78 Å.", "The remaining notes are on the crystal's structure and ground state.", "Learned potentials relaxed some other structures of this formula and put them higher, and DFT didn't calculate them, so one may still be lower."], "on_the_method": {"known_error": "This sort of defect wasn't checked systematically, but donors' levels deeper than 0.1 eV were 0.3 eV from measured ones on average, and anion vacancies' 0.5 eV."}}, "run_times": {"this_property": ["Our DFT code, r²SCAN single point, 2 runs (10 atoms): 16 s (49 k-points) and 19 s (144 k-points) on 4 vCPUs.", "Our DFT code, r²SCAN single point with band energies, 2 runs (10 atoms, 100 k-points): 25 s (bands at 16 k-points) and 37 s (bands at 75 k-points) on 4 vCPUs (AMD EPYC).", "Our DFT code, HSE06 single point with band energies (10 atoms, 81 k-points, bands at 1 k-point): 1.8 min on 16 vCPUs (Intel Xeon).", "Our DFT code, r²SCAN single point with band energies (10 atoms, 81 k-points, bands at 4 k-points): 7 s on 4 vCPUs (AMD EPYC 9R45).", "Our DFT code, r²SCAN DFPT Γ-point phonons, permittivity and Born charges with their ground state (10 atoms, 100 k-points, 675-point k-mesh for the density and further k-points of its own for the field's response): 9 s on one H100 GPU.", "pydefect, finite-size charge corrections, 15 runs: 2 to 4 s each on 4 vCPUs (AMD EPYC), summing to 33 s.", "Its runs, timed or not, include those on the perfect crystal, and the semilocal search for the defect's structures."]}}